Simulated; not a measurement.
{"formula": "La2O3", "space_group": "R-3", "property": "effective masses", "method": {"name": "r²SCAN without spin–orbit coupling or phonons, as the bare bands' conductivity masses, averaged over each edge's carriers at 300 K", "program": "The DFT code and BoltzTraP2 26.3.1", "known_error": "In our tests against HSE06 with spin–orbit coupling, r²SCAN's mean masses were 8% off for the electrons of 12 semiconductors and 13% off for the holes of nine, which were mostly too light."}, "notes": ["A carrier's mass is the harmonic mean over directions.", "The distance to the next band is the least at one k-point, among the states within 0.1 eV of the edge.", "Coordinates of k are in the reciprocal axes of the conventional cell.", "The remaining notes are on the crystal's structure and ground state.", "The gap in r²SCAN is typically 20 to 30% too narrow, by our tests."], "caution": "Some of these results are doubtful; see the notes after them.", "structure": {"cell": {"a": 6.272, "c": 16.626}, "sites": [["La", "3a", 0, 0, 0], ["La", "3b", 0, 0, 0.5], ["La", "6c", 0, 0, 0.2084], ["O", "18f", 0.019, 0.2979, 0.0986]], "relaxed_in": "r²SCAN", "starting_structure": "a calculated one from the Alexandria database"}, "values": {"electron_mass_mₑ": 0.68, "electron_masses_by_direction_mₑ": {"in the ab plane": 0.76, "along c": 0.56}, "electron_density_of_states_mass_mₑ": 0.66, "effective_density_of_conduction_states_at_300_K_per_cm3": 1.4e+19, "conduction_bottom_at": "Γ", "distance_to_the_next_conduction_band_eV": 0.84, "hole_mass_mₑ": 2.3, "hole_masses_by_direction_mₑ": {"in the ab plane": 1.8, "along c": 5.9}, "hole_density_of_states_mass_mₑ": 6.1, "effective_density_of_valence_states_at_300_K_per_cm3": 3.8e+20, "valence_top_at": "zone-boundary point k = (0.5, 0, 0.5)", "distance_to_the_next_valence_band_eV": 0.03}, "ground_state": {"method": "r²SCAN", "program": "dft", "energy_above_hull_meV_per_atom": 102, "magnetic_order": "none"}, "notes_on_the_results": {"notes": ["A check of the slopes at some points suggests that the interpolation makes the holes about 8% too heavy.", "The remaining notes are on the crystal's structure and ground state.", "The crystal lies 102 meV per atom above another structure of this formula, one from the Materials Project in space group P-3m1."]}, "run_times": {"this_property": ["r²SCAN single point with band energies (10 atoms, 4×4×4 k-mesh, bands at 56 k-points): 9 s on 4 vCPUs (AMD EPYC).", "r²SCAN single point with band energies, 4 runs (10 atoms, 4×4×4 k-mesh): from 8 s (bands at 275 k-points) to 14 s (bands at 320 k-points) on 16 vCPUs (AMD EPYC), summing to 45 s.", "BoltzTraP2, band interpolation and Boltzmann transport (10 atoms, 6 bands, 587 irreducible k-points): 9 s on 4 vCPUs (AMD EPYC).", "Together these used 13 vCPU-minutes."]}}